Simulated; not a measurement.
{"material": "amorphous Hf₅₅Ta₂₇Si₁₈ oxide", "nominal_atomic_percent": {"Hf": 17.54, "O": 68.1, "Si": 5.74, "Ta": 8.61}, "how_its_cells_were_made": "The learned potential PET-MAD-S 1.6 cooled 6 melts of about 100 atoms (starting temperature 4200 to 4500 K) at 92 to 99 K/ps, with its pressure corrected to DFT's, to 45% of their starting temperature, and then to 300 K in a few ps. VASP, in r²SCAN+rVV10 without spin, then relaxed each glass's atoms and volume at 0 K. Springs kept the hot anions from pairing. So fast a quench leaves more disorder than a real glass has, and the composition may really crystallise or unmix.", "cell": "Number 6 of 6. One cell's values scatter about the glass's.", "atoms_in_the_cell": {"Hf": 18, "O": 71, "Si": 5, "Ta": 10}, "structure": {"method": "A learned potential's quench, last relaxed in r²SCAN+rVV10 by our DFT code.", "cubic_cell_side_angstrom": 11.276, "positions_angstrom": {"Hf": [[0.42, 2.11, 7.49], [5.85, 10.86, 9.66], [3.37, 4.36, 7.03], [7.01, 9.24, 7.32], [4.6, 5.36, 10.6], [5.0, 6.71, 5.17], [2.53, 0.05, 9.74], [5.65, 3.19, 4.81], [8.5, 9.16, 11.13], [3.95, 2.3, 1.77], [10.1, 1.16, 10.04], [3.2, 10.1, 3.48], [0.87, 10.06, 6.35], [4.02, 1.11, 6.97], [9.22, 4.41, 5.67], [10.39, 1.23, 4.48], [11.14, 9.01, 9.41], [3.95, 9.35, 6.44]], "O": [[0.59, 6.19, 4.74], [1.4, 5.14, 7.45], [4.77, 3.26, 0.05], [0.64, 5.32, 10.51], [2.54, 0.99, 0.23], [10.99, 1.31, 0.54], [7.51, 11.21, 7.94], [4.27, 0.93, 9.02], [9.68, 1.38, 8.03], [8.33, 0.85, 5.37], [0.69, 10.46, 2.06], [9.49, 10.0, 1.4], [4.1, 8.47, 4.56], [4.23, 10.15, 10.65], [4.72, 3.5, 3.08], [5.37, 7.7, 1.86], [6.78, 10.4, 0.36], [5.97, 1.26, 4.35], [5.8, 1.32, 1.35], [10.97, 3.66, 8.57], [6.82, 1.27, 10.14], [3.02, 0.75, 2.73], [3.91, 2.74, 5.77], [3.04, 6.13, 5.84], [1.55, 9.67, 10.15], [5.18, 4.88, 6.01], [8.85, 5.72, 2.33], [6.08, 1.9, 6.93], [7.65, 3.36, 1.35], [10.62, 8.23, 2.95], [2.8, 8.8, 1.83], [7.34, 10.95, 2.96], [2.22, 8.4, 6.87], [10.11, 5.88, 6.98], [0.7, 5.96, 2.14], [8.22, 3.57, 7.62], [6.36, 6.25, 3.82], [4.93, 10.22, 2.12], [10.82, 9.96, 7.77], [9.16, 6.61, 4.87], [2.01, 3.05, 1.58], [1.63, 9.73, 4.54], [5.54, 7.87, 6.69], [10.18, 10.59, 3.99], [7.87, 7.86, 1.21], [10.21, 4.41, 3.87], [0.45, 7.23, 8.39], [7.06, 9.18, 9.4], [4.06, 4.85, 8.76], [9.12, 5.38, 9.42], [0.56, 1.72, 3.28], [9.2, 2.06, 3.07], [8.55, 8.06, 7.06], [4.29, 7.33, 10.71], [2.52, 10.85, 7.49], [10.34, 2.82, 5.93], [10.71, 3.82, 1.09], [2.39, 2.5, 7.56], [9.84, 7.91, 10.39], [0.46, 0.71, 6.0], [6.71, 4.17, 9.76], [9.71, 10.55, 10.11], [0.71, 1.07, 9.24], [3.95, 11.03, 5.36], [6.8, 10.09, 5.46], [5.16, 10.21, 7.77], [11.04, 8.15, 6.0], [7.61, 3.72, 4.92], [8.76, 2.83, 10.2], [6.18, 5.47, 0.65], [3.0, 5.23, 0.49]], "Si": [[10.52, 9.84, 2.59], [7.05, 0.09, 4.51], [9.68, 7.32, 6.25], [8.26, 4.03, 9.2], [6.27, 11.06, 1.75]], "Ta": [[1.27, 4.7, 0.92], [10.55, 6.42, 3.35], [1.16, 0.99, 1.66], [10.97, 5.48, 8.92], [4.25, 8.71, 0.75], [6.61, 2.78, 11.17], [9.3, 3.7, 2.25], [6.89, 6.53, 1.98], [1.28, 6.76, 6.44], [7.94, 1.53, 7.13]]}}, "density": {"method": "The volume that VASP's r²SCAN+rVV10 gave after the learned potential's quench.", "known_error": "It was 4% from the measured density (root mean square) in 45 oxide glasses and dense films.", "g_per_cm3": 7.29}, "thermal_conductivity": {"method": "Calculated by the harmonic theory of Allen and Feldman, in r²SCAN+rVV10 without spin, by our plane-wave PAW DFT code. That relaxed the cell's atoms again at its volume, to 0.003 eV/Å, and found its force constants by perturbation theory, at 500 eV and Γ. They were interpolated to 4×4×4 wavevectors, with the long-ranged forces of the Born charges. A mode's diffusivity sums its couplings to the others by the heat flux, and we gave that sum's delta function a Gaussian's standard deviation of 1.1 meV, which is four spacings of the lower half of the modes. The modes have Bose–Einstein statistics, and the structure is frozen at every temperature. Anharmonicity, the long free paths of sound waves, any electrons' heat and a film's interfaces are left out.", "known_error": "It usually reads low, and it failed its check on films. For about 55 bulk oxide glasses at room temperature, it gave a median 0.8 of the measured value, and 0.65 to 1.1 for eight in ten. About a quarter of those were measured as diffusivities, which we multiplied by our own heat capacities. For 19 oxide and nitride films the median was 0.8 too, but that range was 0.5 to 1.6, and it predicted the changes between one laboratory's films no better than assuming none. In–Zn and In–Ga–Zn oxides read 0.45 to 0.75, and no oxide of Hf or Zr could be checked. Other temperatures are nearly unchecked, and the cold values can be much lower still, as Si₃N₄'s was at 100 K.", "cautions": ["Some of these results are doubtful; see the notes after them."], "at_300_k_w_per_m_k": 0.665, "along_x_y_and_z_at_300_k_w_per_m_k": [0.668, 0.657, 0.669], "by_temperature_w_per_m_k": {"100 K": 0.356, "150 K": 0.469, "200 K": 0.553, "250 K": 0.617, "300 K": 0.665, "400 K": 0.729, "500 K": 0.767, "600 K": 0.79}, "notes_on_the_results": {"cautions": ["In this cell, some interpolated modes away from Γ are imaginary, and are left out."]}}, "dielectric_response": {"method": "Perturbation theory in r²SCAN+rVV10 by our DFT code, on a shifted 2×2×2 mesh, with the ions' part from the harmonic modes at Γ. One soft mode can dominate that part in a cell.", "known_error": "These weren't themselves checked against measurements. In 356 oxide cells both constants were a median 2% above those of a method in VASP, whose static constant erred by about 25% against measured oxides. That one was 1.6 to 1.8 times too high for five of nine films with much La or Zr, and only 0.4 to 0.6 of the four highest measured constants, those of Nb₂O₅, SrTa₂O₆, LaLuO₃ and a bismuth borate.", "electronic_dielectric_constant": 3.81, "static_dielectric_constant": 14.4, "mean_born_charges_e": {"Hf": 4.99, "O": -2.34, "Si": 3.6, "Ta": 5.82}}, "run_times": ["r²SCAN+rVV10 relaxation, perturbation theory with a field and Allen–Feldman sums in our DFT code (104 atoms): 933 s on 16 vCPUs (AMD EPYC)."]}